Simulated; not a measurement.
{"formula": "InP", "crystal": "InP", "space_group": "F-43m", "property": "how much a point defect lowers the lattice thermal conductivity", "of": {"defect": "Au on In's site", "site": "4a (0, 0, 0)", "charge": 0, "unpaired_electrons": 2, "guest's_distance_from_that_site_in_r²SCAN_Å": 0.1, "masses_amu": {"Au": 197.0, "In": 114.8}, "1e20_per_cm3_as_percent_of_the_atoms": 0.26}, "series": ["Defects on In's site in InP, at a charge of 0, as scatterers of heat", "Au on In's site in InP, at each charge, as a scatterer of heat", "Au on In's site in different crystals, at a charge of 0, as a scatterer of heat"], "method": {"programs": "VASP 6.6.1 for the forces, phono3py 4.13 for three-phonon scattering and the Boltzmann equation, FourPhonon 1.3 for four-phonon scattering, and our own scripts for the sum over the three lowest branches, isotope scattering (by Tamura's formula), relaxations, force constants and T-matrix", "steps": ["The defect's spin and starting structure were taken from a separate search of ours in VASP, among several structures. By that search's energies in r²SCAN+rVV10, set against HSE06's band edges, this is its stable charge for Fermi levels from 0 to 0.55 eV above the valence-band top, in a gap of 1.42 eV.", "It was relaxed in r²SCAN in supercells of 64 and 216 sites, and from r²SCAN's structure in HSE06 and in PBEsol in 64, each at that method's own lattice constants, with its spin held. Since one k-point can distort a defect in the small supercell, r²SCAN relaxed it there with 4 symmetric ones, and the force that one alone then leaves was taken out of the other two methods' relaxations. Its distances and stretching constants are given for the large supercell in r²SCAN, and for the small one in the other two. ", "In each of those, force constants were calculated for the guest and its first neighbours, and for any far-moved or spin-bearing atoms and their neighbours, by moves of ±0.02 Å, with symmetry used for equivalent atoms. In r²SCAN's small supercell that was done for the nearest 17 atoms, out to about the second neighbours, and every method takes the outer ones' part from there. HSE06 and PBEsol take the change from the small supercell to the large one from r²SCAN. Further out, to about 12 Å, the change in the force constants comes from the defect's strain and the pure crystal's third-order constants.", "Each phonon's rate of scattering is the T-matrix's, which holds to all orders for one defect in an endless crystal (after Mingo and others, 2010). It's averaged over the defect's orientations, multiplied by the concentration, and added to the phonon's other rates. A rate that is given for a frequency is a weighted mean over the phonons within about 12% of it, each scaled to it as the fourth power (or within about 20% and as the square, for the pure crystal's). So near a sharp resonance it can be far from the rate at that very frequency. Mass and bonds interfere, so their separate parts don't add up to the whole. A resonance here is a frequency at which one scattering channel's phase shift rises through an odd multiple of π/2, where that channel scatters as strongly as it can. It may be sharp or very broad, and is counted only if the shift goes on by at least 0.1π before it falls back. The shifts are found with the crystal's spectrum smoothed over about 0.2% of its highest frequency, so a resonance that needs a sharper feature of that spectrum, such as a flat band's edge, isn't counted. In 200 tests on coarser grids of frequencies and wavevectors, 96% gave the same result within 3%. In the others the lowest resonance moved by up to 60%, or was found on only one grid.", "The pure crystal was relaxed in each method, at 0 K and with no thermal expansion. HSE06's was relaxed in r²SCAN with the hybrid's change in the forces and stress added, as found in a supercell of 64 atoms.", "Its harmonic force constants come from moving each atom by ±0.02 Å, in r²SCAN in a supercell of 216 atoms. HSE06's and PBEsol's are those, plus the method's own difference from r²SCAN in 64 atoms. Each supercell has one k-point, away from Γ, and a cutoff of 420 eV. The host's In has its d shell in the PAW core. The dipoles' long-range part has VASP's Born charges in PBEsol, and the electronic permittivity in r²SCAN from our DFT code. It's multiplied by 1.01 in HSE06 and 0.87 in PBEsol, as fitted to their distant force constants.", "Its third- and fourth-order constants were fitted to the forces in small, randomly shaken supercells, in r²SCAN and in PBEsol. HSE06 has no fit of its own. It takes r²SCAN's, with the third order multiplied by 1.04, the ratio of the two methods' cubic forces in one shaken supercell.", "The conductivity is the lattice's alone, with three-phonon, four-phonon and natural isotope scattering, and is a mean over directions unless one is named. Relaxation times were summed over a mesh of 29,791 wavevectors, except in the three lowest branches, which our own script summed over 6,000 distinct ones that crowd towards Γ. There the three- and four-phonon rates are interpolated, with the three-phonon ones near Γ calculated on meshes two and four times as fine. For longer waves than were calculated, both are taken to fall as the square of the frequency. What the full solution of the Boltzmann equation adds to the relaxation times' result was taken from a mesh of 9,261 wavevectors, and the tunnelling between branches was added."], "known_error": "This method missed our pass mark against measurements at 300 K. For 11 impurities that give few free carriers, r²SCAN's added thermal resistivity is typically off by a factor of 1.6, either way, where the mark was 1.5. The worst three are off by 2.5 to 3, and the conductivity itself typically by 22%. Of 21 pairs of their samples that differ clearly, 15 are in the right order. A twelfth impurity gave no result. The change in the force constants is cut off beyond the nearest atoms, in every method alike. Against r²SCAN's own forces for a frozen sound wave, on ten dopants, that put the bonds' part of the scattering off by about 10% in the middle of the acoustic band, and by a typical factor of 1.5 (2.7 at worst) at the lowest frequencies tested, either way. Against published calculations of 12 defects, r²SCAN's added resistivity is within 40% for nine. For three shallow dopants it's about two to four times smaller than theirs, which we haven't explained."}, "results": {"r²SCAN": {"mean_conductivity_at_300_K_W_per_m_K": {"pure": 63.4, "1e17 per cm³": 62.4, "1e18 per cm³": 55.7, "1e19 per cm³": 34.3, "1e20 per cm³": 12.7, "1e21 per cm³": 3.33}, "defects_per_cm3_that_lower_it_by": {"a tenth": 7.8e+17, "half": 1.3e+19}, "with_1e20_defects_per_cm3": {"fall_at_300_K_percent": 80, "added_thermal_resistivity_at_300_K_m_K_per_kW": 63, "conductivity_at_300_K_with_part_of_the_scattering_W_per_m_K": {"the change of mass alone": 31.2, "the change of the bonds alone": 14.9}, "other_conductivities_W_per_m_K": {"at 200 K": {"pure": 114, "with_defects": 15.9}, "at 400 K": {"pure": 41.8, "with_defects": 10.8}, "at 600 K": {"pure": 23.1, "with_defects": 8.2}, "with boundaries that limit free paths to 20 nm, at 300 K": {"pure": 5.05, "with_defects": 3.23}, "with boundaries that limit free paths to 100 nm, at 300 K": {"pure": 14.2, "with_defects": 5.82}, "with boundaries that limit free paths to 1000 nm, at 300 K": {"pure": 36.9, "with_defects": 8.42}}, "below_which_half_of_the_heat_is_carried_by_relaxation_times_at_300_K": {"frequency_THz": {"pure": 1.5}, "free_path_nm": {"pure": 620}}, "mean_scattering_rates_of_phonons_at_300_K_per_ns": {"0.5 THz": {"by_the_defects": 4.6, "by_their_mass_alone": 0.029, "by_their_bonds_alone": 4.1, "in_the_pure_crystal": 1.2}, "1 THz": {"by_the_defects": 300, "by_their_mass_alone": 0.91, "by_their_bonds_alone": 360, "in_the_pure_crystal": 5.0}, "1.5 THz": {"by_the_defects": 92, "by_their_mass_alone": 24, "by_their_bonds_alone": 63, "in_the_pure_crystal": 5.9}, "2 THz": {"by_the_defects": 60, "by_their_mass_alone": 23, "by_their_bonds_alone": 57, "in_the_pure_crystal": 20}}}, "lowest_resonance": {"frequency_THz": 0.91}, "the_guest's_neighbours": [{"to": "1 P", "distance_Å": 2.41, "stretching_constant_eV_per_Å2": 4.4}, {"to": "3 P", "stretching_constant_eV_per_Å2": 3.0}], "In's_neighbours_in_the_pure_crystal": [{"to": "4 P", "distance_Å": 2.58, "stretching_constant_eV_per_Å2": 5.6}], "principal_stiffnesses_against_moving_that_atom_alone_eV_per_Å2": {"Au": [4.2, 4.2, 6.3], "In in the pure crystal": [9.1, 9.1, 9.1]}}, "HSE06": {"mean_conductivity_at_300_K_W_per_m_K": {"pure": 70.2, "1e17 per cm³": 68.8, "1e18 per cm³": 60.5, "1e19 per cm³": 35.6, "1e20 per cm³": 11.7, "1e21 per cm³": 2.62}, "defects_per_cm3_that_lower_it_by": {"a tenth": 6.6e+17, "half": 1e+19}, "with_1e20_defects_per_cm3": {"fall_at_300_K_percent": 83, "added_thermal_resistivity_at_300_K_m_K_per_kW": 71, "conductivity_at_300_K_with_part_of_the_scattering_W_per_m_K": {"the change of mass alone": 34.0, "the change of the bonds alone": 13.9}, "other_conductivities_W_per_m_K": {"at 200 K": {"pure": 124, "with_defects": 14.0}, "at 400 K": {"pure": 46.4, "with_defects": 10.1}, "at 600 K": {"pure": 26.5, "with_defects": 7.93}, "with boundaries that limit free paths to 20 nm, at 300 K": {"pure": 5.17, "with_defects": 3.3}, "with boundaries that limit free paths to 100 nm, at 300 K": {"pure": 14.8, "with_defects": 5.94}, "with boundaries that limit free paths to 1000 nm, at 300 K": {"pure": 39.8, "with_defects": 8.34}}, "below_which_half_of_the_heat_is_carried_by_relaxation_times_at_300_K": {"frequency_THz": {"pure": 1.6}, "free_path_nm": {"pure": 690}}, "mean_scattering_rates_of_phonons_at_300_K_per_ns": {"0.5 THz": {"by_the_defects": 14, "by_their_mass_alone": 0.026, "by_their_bonds_alone": 12, "in_the_pure_crystal": 1.1}, "1 THz": {"by_the_defects": 130, "by_their_mass_alone": 0.75, "by_their_bonds_alone": 210, "in_the_pure_crystal": 4.9}, "1.5 THz": {"by_the_defects": 88, "by_their_mass_alone": 17, "by_their_bonds_alone": 57, "in_the_pure_crystal": 4.6}, "2 THz": {"by_the_defects": 59, "by_their_mass_alone": 29, "by_their_bonds_alone": 53, "in_the_pure_crystal": 17}}}, "lowest_resonance": {"frequency_THz": 0.76}, "the_guest's_neighbours": [{"to": "1 P"}, {"to": "3 P", "stretching_constant_eV_per_Å2": 3.1}], "In's_neighbours_in_the_pure_crystal": [{"to": "4 P", "distance_Å": 2.56, "stretching_constant_eV_per_Å2": 5.8}], "principal_stiffnesses_against_moving_that_atom_alone_eV_per_Å2": {"Au": [4.0, 4.0, 6.5], "In in the pure crystal": [9.4, 9.4, 9.4]}}, "PBEsol": {"mean_conductivity_at_300_K_W_per_m_K": {"pure": 52.4, "1e17 per cm³": 51.7, "1e18 per cm³": 46.8, "1e19 per cm³": 31.3, "1e20 per cm³": 14.4, "1e21 per cm³": 4.96}, "defects_per_cm3_that_lower_it_by": {"a tenth": 9.1e+17, "half": 1.9e+19}, "with_1e20_defects_per_cm3": {"fall_at_300_K_percent": 73, "added_thermal_resistivity_at_300_K_m_K_per_kW": 50, "conductivity_at_300_K_with_part_of_the_scattering_W_per_m_K": {"the change of mass alone": 27.4, "the change of the bonds alone": 16.5}, "other_conductivities_W_per_m_K": {"at 200 K": {"pure": 97.6, "with_defects": 19.2}, "at 400 K": {"pure": 34.2, "with_defects": 11.7}, "at 600 K": {"pure": 18.5, "with_defects": 8.37}, "with boundaries that limit free paths to 20 nm, at 300 K": {"pure": 4.65, "with_defects": 3.05}, "with boundaries that limit free paths to 100 nm, at 300 K": {"pure": 12.4, "with_defects": 5.55}, "with boundaries that limit free paths to 1000 nm, at 300 K": {"pure": 30.6, "with_defects": 8.59}}, "below_which_half_of_the_heat_is_carried_by_relaxation_times_at_300_K": {"frequency_THz": {"pure": 1.4}, "free_path_nm": {"pure": 630}}, "mean_scattering_rates_of_phonons_at_300_K_per_ns": {"0.5 THz": {"by_the_defects": 1.4, "by_their_mass_alone": 0.034, "by_their_bonds_alone": 1.3, "in_the_pure_crystal": 1.5}, "1 THz": {"by_the_defects": 130, "by_their_mass_alone": 1.2, "by_their_bonds_alone": 93, "in_the_pure_crystal": 4.5}, "1.5 THz": {"by_the_defects": 84, "by_their_mass_alone": 33, "by_their_bonds_alone": 58, "in_the_pure_crystal": 9.6}, "2 THz": {"by_the_defects": 65, "by_their_mass_alone": 15, "by_their_bonds_alone": 65, "in_the_pure_crystal": 27}}}, "lowest_resonance": {"frequency_THz": 1.2}, "the_guest's_neighbours": [{"to": "4 P", "distance_Å": 2.42, "stretching_constant_eV_per_Å2": 4.0}], "In's_neighbours_in_the_pure_crystal": [{"to": "4 P", "distance_Å": 2.57, "stretching_constant_eV_per_Å2": 5.6}], "principal_stiffnesses_against_moving_that_atom_alone_eV_per_Å2": {"Au": [5.4, 5.4, 6.8], "In in the pure crystal": [8.9, 8.9, 8.9]}}}, "structure": {"host": {"cell_in_Å": {"r²SCAN": {"a": 5.947}, "HSE06": {"a": 5.922}, "PBEsol": {"a": 5.932}}, "sites_in_r²SCAN": [["In", "4a", 0.0, 0.0, 0.0], ["P", "4c", 0.25, 0.25, 0.25]], "starting_structure": "a measured one from the Crystallography Open Database"}, "the_guest's_place_in_r²SCAN_as_fractions_of_the_cell": [0.991, 0.991, 0.009], "nearby_atoms_in_r²SCAN_in_Å_from_the_guest_with_x_along_a_and_y_in_the_plane_of_a_and_b": [["Au", 0.0, 0.0, 0.0], ["P", -1.39, -1.39, 1.39], ["P", 1.48, 1.48, 1.31], ["P", -1.31, 1.48, -1.48], ["P", 1.48, -1.31, -1.48], ["In", -2.91, -2.91, -0.01], ["In", 0.01, -2.91, 2.91], ["In", -2.91, 0.01, 2.91], ["In", -2.87, 0.06, -2.98], ["In", 2.98, 0.06, 2.87], ["In", 2.98, -2.87, -0.06], ["In", 0.06, -2.87, -2.98], ["In", -2.87, 2.98, -0.06], ["In", 0.06, 2.98, 2.87], ["In", 3.01, 3.01, -0.06], ["In", 0.06, 3.01, -3.01], ["In", 3.01, 0.06, -3.01]]}, "notes": {"on all the methods": ["These values are for this defect alone, spread at random, with no clusters or precipitates. The higher concentrations may be far more than the crystal can dissolve.", "Scattering by the defect's spin, or by its hopping between equivalent distortions, is left out.", "Spin–orbit coupling is left out.", "In r²SCAN, the added resistivity at 1e20 per cm³ changes by 3.4% without the finest mesh of wavevectors, by relaxation times, and by 3.3% if the second neighbours' own force constants come from the strain alone.", "In the small supercell, one k-point leaves a force of up to 0.24 eV/Å in r²SCAN on the structure that was relaxed with several. So the defect feels its periodic images strongly there, and the other methods' differences from r²SCAN are less sure.", "The pure crystal's own force constants and scattering rates were calculated once beforehand, in 161 core-hours, which the runs below leave out."], "on r²SCAN": ["Its highest filled level lies only 0.33 eV below the lowest empty one of that spin. The force constants are sensitive to that gap, and phonons may also scatter by exciting the electrons, which is left out."], "on PBEsol": ["Its highest filled level lies only 0.40 eV below the lowest empty one of that spin. The force constants are sensitive to that gap, and phonons may also scatter by exciting the electrons, which is left out."]}, "run_times": ["r²SCAN relaxation in VASP, 3 runs (64 to 216 atoms): 686 to 1,615 s each on 32 vCPUs (AMD EPYC).", "r²SCAN relaxation in VASP (64 atoms): 165 s on 16 vCPUs (AMD EPYC).", "r²SCAN force constants in VASP, 2 runs (64 atoms): 731 to 1,598 s each on 16 vCPUs (AMD EPYC).", "the change in the force constants, and the supercell's stability, 4 runs: 1 to 3 s each on 4 vCPUs (AMD EPYC, Intel Xeon).", "r²SCAN force constants in VASP, 3 runs (216 atoms): 2,183 to 3,513 s each on 32 vCPUs (AMD EPYC, Intel Xeon).", "the T-matrix, and the Boltzmann equation in phono3py, 3 runs: 254 to 386 s each on 16 vCPUs (AMD EPYC, Intel Xeon).", "the scattering's phase shifts, for any resonances, 3 runs: 63 to 76 s each on 16 vCPUs (AMD EPYC, Intel Xeon).", "HSE06 relaxation in VASP (64 atoms): 695 s on 32 vCPUs (Intel Xeon).", "HSE06 single point, with the orbitals' phases, in VASP (64 atoms): 1,047 s on 32 vCPUs (Intel Xeon).", "HSE06 force constants in VASP, 2 runs (64 atoms): 990 to 1,736 s each on 32 vCPUs (AMD EPYC).", "PBEsol relaxation in VASP (64 atoms): 297 s on 16 vCPUs (AMD EPYC).", "PBEsol force constants in VASP (64 atoms): 751 s on 16 vCPUs (AMD EPYC)."]}